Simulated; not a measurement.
{"formula": "U2Ni3PtSi4", "space_group": "P-4m2", "property": "orbital make-up of the electronic states", "method": {"name": "r²SCAN, with Löwdin's projections of the states", "program": "our DFT code", "known_error": "In our tests on 61 crystals, our DFT code and VASP agreed within 0.05 eV on a centre and 1 point on a share nine times in ten, but another choice of orbitals often changes a share by 10 to 60% of itself, and typically moves a centre by 0.1 eV, or by 0.3 for an early metal's d and 0.7 for a metal's p."}, "notes": ["Our DFT code projects the states on free atoms' orbitals, made orthogonal by Löwdin's method, and our own script averages over energy, so counts and shares are approximate.", "A shell's centre is the mean energy of the middle 80% of its filled states, over all its element's atoms, and its marks are the means around their 10% and 90% points. Its count includes its share of the bonds, so a formally empty shell has one too.", "Energies are from the Fermi level, and states are counted down to −12 eV, or −17 for U 6d and Si 3p. A shell may have gaps between its marks, so its centre is a mean and needn't be a level. Weight in a distant band can pull a mark far out, and the centre too.", "In reality the 5f states of U are much changed by spin–orbit coupling and by correlation, which are left out, so their figures are only a rough guide.", "Densities of states are of both spins, and are converged to about 5%, except beside narrow peaks and in dips. Those at the Fermi level are averaged over about 0.1 eV, so beside a steep edge they take in its tail.", "The rest of the states lies in shells that aren't named, such as most elements' outer s, or in no orbital, as between the atoms. Most metals' empty p shells aren't projected on, so their neighbours' counts and shares take in part of that weight.", "The d shell of U is wide enough to take in part of the neighbours' states, so its weight in the filled states and at the Fermi level can be too high.", "These states are calculated without spin–orbit coupling, which would split Pt 5d.", "The remaining notes are on the crystal's structure and ground state.", "A partly filled 5f shell has several states in r²SCAN, and a calculation can end in one that is up to 0.1 eV per atom above the lowest, with another gap and another ranking of the magnetic orders. In our tests, r²SCAN's volumes for metals with moments on uranium ran from 4% too small to 7% too large.", "DFT can miss strong correlation in the 5f bands of uranium, so the real states at the Fermi level may be quite different.", "r²SCAN can give a metal moments that are too large, or that the real one lacks, and can choose the wrong order."], "caution": "The crystal's structure or ground state is in some doubt; see the notes after the results.", "values": {"filled_shells": {"U 6d": {"electrons_per_atom": 3.0, "centre_eV": -3.45, "lower_mark_eV": -8.7, "upper_mark_eV": -0.6}, "U 5f": {"electrons_per_atom": 2.9, "centre_eV": -0.77, "lower_mark_eV": -2.9, "upper_mark_eV": -0.2}, "Ni 3d": {"electrons_per_atom": 8.8, "centre_eV": -2.52, "lower_mark_eV": -4.1, "upper_mark_eV": -1.2}, "Pt 5d": {"electrons_per_atom": 8.8, "centre_eV": -4.63, "lower_mark_eV": -6.5, "upper_mark_eV": -2.1}, "Si 3p": {"electrons_per_atom": 2.8, "centre_eV": -3.77, "lower_mark_eV": -6.8, "upper_mark_eV": -1.0}}, "states_at_the_fermi_level_per_eV_per_atom": 0.65, "mean_states_per_eV_per_atom_in_ranges_from_the_fermi_level": {"−1.5 to 0 eV": 0.87, "−0.3 to 0 eV": 0.72, "0 to 0.3 eV": 0.48, "0 to 1.5 eV": 0.87}, "shares_at_the_fermi_level_percent": {"U 5f": 38, "Ni 3d": 23, "U 6d": 15, "Si 3p": 14, "Pt 5d": 6, "the rest": 5}, "states_at_the_fermi_level_per_eV_per_atom_of_its_element": {"U 6d": 0.49, "U 5f": 1.22, "Ni 3d": 0.49, "Pt 5d": 0.39, "Si 3p": 0.22}}, "structure": {"cell": {"a": 4.059, "c": 9.382}, "sites": [["U", "2g", 0, 0.5, 0.2574], ["Ni", "1a", 0, 0, 0], ["Ni", "2g", 0, 0.5, 0.6174], ["Pt", "1b", 0.5, 0.5, 0], ["Si", "1c", 0.5, 0.5, 0.5], ["Si", "1d", 0, 0, 0.5], ["Si", "2g", 0, 0.5, 0.8595]], "relaxed_in": "r²SCAN", "starting_structure": "a calculated one from the Alexandria database"}, "ground_state": {"method": "r²SCAN", "program": "our DFT code", "energy_above_hull_meV_per_atom": 2, "magnetic_order": "antiferromagnetic"}, "notes_on_the_results": {"notes": ["Within 1.5 eV of the Fermi level the density of states, per eV and atom and averaged over about 0.1 eV, is highest (1.47) at +1.05 eV. Within 1.5 eV of the Fermi level it is lowest (0.42) at +0.20 eV.", "The remaining notes are on the crystal's structure and ground state.", "The ground state's moments on uranium are the spins alone, without the orbital moments that spin–orbit coupling brings. The real moments on uranium, and their order, may be quite different, and in many such metals they vanish.", "In its magnetic order, a distortion strains the crystal by up to 0.2%, which is averaged out in the structure that is given."]}, "run_times": {"this_property": ["Our DFT code, r²SCAN single point with density of states (20 atoms, 144 k-points, 1,008-point k-mesh for the density of states, spin-polarised): 3.8 min on 16 vCPUs (AMD EPYC)."]}}